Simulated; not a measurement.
{"formula": "Hf4PN3", "space_group": "P6_3/mmc", "property": "optical response and colour of a metal", "method": {"name": "r²SCAN", "program": "dft", "known_error": "In our tests on 21 metals, its reflectance near 633 nm missed the measured one by 4 percentage points in the median, but by 19 to 28 in copper, TiN and AuAl₂, and in an earlier test by 38 in VN."}, "notes": ["The spectrum is that of independent particles, without local fields or spin–orbit coupling. The free electrons' damping isn't calculated, but taken as 0.1 eV. The transitions between bands are smeared by 0.1 eV, and their lifetimes, which would smooth peaks and dips, are left out.", "A reflectance is a flat surface's at normal incidence, and the colour is that of its mirror reflection in daylight. They and ε are means over polarisations. The film is free-standing and has that mean ε, and the sunlight is AM1.5G. The sphere is far smaller than the wavelength, and a value for a range is a mean over photon energy.", "The lowest plasmon is taken as the first energy at which ε₁ rises through zero with an ε₂ under 2, or under 5 if that zero is sharp. The strongest peak of energy loss can lie far higher. Over 8 eV ε₁ often grazes zero, so the plasmon can be many eV wide, and another zero could have counted. Its energy hasn't been tested against measurement."], "values": {"unscreened_plasma_energy_of_free_electrons_eV": 2.89, "polarisation_of_plasmon_and_onset": "none, as they are those of the mean ε", "lowest_plasmon_eV": 19.31, "interband_onset_eV": null, "reflectance_percent": {"450 nm": 63, "550 nm": 76, "633 nm": 70, "650 nm": 70}, "permittivity_at_633_nm": {"ε1": -14, "ε2": 31}, "interband_ε2": {"0.5 eV": 74, "0.75 eV": 68, "1 eV": 68, "1.25 eV": 49, "1.5 eV": 38, "2 eV": 30, "3 eV": 5.4, "5 eV": 5.8}, "plasmonic_quality_−ε1/ε2_at_633_nm": 0.43, "colour_CIELAB": {"L*": 89, "a*": -6, "b*": 9, "C*": 11}, "sunlight_absorbed_by_an_opaque_piece_percent": 32, "daylight_through_a_10_nm_film_percent": 22, "width_of_hyperbolic_range_eV": 0.0, "absorption_of_a_small_sphere_in_water_um2_per_um3": {"400 to 700 nm": 25, "700 to 1350 nm": 3.0}, "mean_interband_ε2_from_800_to_2500_nm": 59}, "structure": {"cell": {"a": 3.275, "c": 22.41}, "sites": [["Hf", "4e", 0, 0, 0.1711], ["Hf", "4f", "1/3", "2/3", 0.0599], ["P", "2c", "1/3", "2/3", 0.25], ["N", "2a", 0, 0, 0], ["N", "4f", "1/3", "2/3", 0.6127]], "relaxed_in": "r²SCAN", "starting_structure": "a calculated one from the Open Quantum Materials Database"}, "ground_state": {"method": "r²SCAN", "program": "dft", "energy_above_hull_meV_per_atom": 98, "magnetic_order": "none"}, "notes_on_the_results": {"notes": ["The free electrons' plasma energy is 2.89 eV (2.9 across c and 2.8 along c). The mean ε₁ first rises through zero at 0.30 eV, but with an ε₂ of 101 that is too damped to count as a plasmon. The lowest zero that is sharp, or has little loss, is the plasmon at 19.31 eV.", "The mean ε₂ of the transitions between bands is already over 1 at 0.3 eV, the lowest energy that is looked at, so no onset is given. A clear window, in which it stays under 1 just above the plasmon, is looked for only where the plasmon lies under 5 eV.", "At 633 nm, depending on the polarisation, it reflects 70% across c and 72% along c, a contrast of 3 points by the unrounded values.", "Between 0.5 and 5 eV, a small sphere of it in water absorbs with its most prominent peak at 3.20 eV, where its cross-section for each volume is 70 μm² per μm³ and ε is −2.4 + 4.2i. The sphere's plasmon needs ε₁ near −3.5 and a small ε₂.", "From 1.01 eV to 1.88 eV, ε₁ is negative for one polarisation and positive for another, and that is the widest of several such stretches. But to count as hyperbolic it has to be larger in size than ε₂ in both, and no such range is 0.05 eV wide. Within that stretch it comes nearest at 1.40 eV, where ε is −23 + 48i across c and 12 + 34i along c."]}, "run_times": {"this_property": ["r²SCAN single point with independent-particle optics (16 atoms, 338 k-points, 232 bands, k·p interpolation between the k-points): 7.9 min on 4 vCPUs (Intel Xeon)."]}}